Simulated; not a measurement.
{"formula": "CrIr2", "space_group": "Pnma", "property": "plasma frequency and Fermi velocity", "method": {"name": "r²SCAN", "program": "The DFT code and BoltzTraP2 26.3.1", "known_error": "In our tests on 28 metals, its plasma frequencies missed the measured ones by 13% in the median and were mostly too high, most of all in the magnets Fe and FeSn, at 1.7 and 2.6 times the measured."}, "notes": ["BoltzTraP2 interpolated the bands from 1440 irreducible k-points. The sums over the Fermi surface are at 300 K, without spin–orbit coupling. The plasma frequency is Drude's, unscreened. All electrons are taken to have one mean free path λ, which isn't calculated. Correlations that make electrons heavier are left out.", "These are the figures of the magnetic order that is given, and can change much with that order.", "The remaining notes are on the crystal's structure and ground state.", "r²SCAN puts the magnetic metals Cr, Fe and Co too low in energy beside many of their compounds, so one that has been made can seem unstable, most of all where that element is among its competing phases.", "r²SCAN can give a metal moments that are too large, or that the real one lacks, and can choose the wrong order."], "structure": {"cell": {"a": 4.707, "b": 4.269, "c": 8.119}, "sites": [["Cr", "4c", 0.1676, 0.25, 0.1642], ["Ir", "4c", 0.1606, 0.25, 0.8324], ["Ir", "4c", 0.1642, 0.25, 0.4978]], "relaxed_in": "r²SCAN", "starting_structure": "a calculated one from the Alexandria database"}, "values": {"plasma_frequency_eV": 3.0, "rms_fermi_velocity_1e5_m_per_s": 3.43, "resistivity_times_mean_free_path_1e-16_ohm_m2": 20.7, "lowest_plasma_frequency_eV": 2.62, "highest_plasma_frequency_eV": 3.29, "resistivity_times_mean_free_path_along_best_axis_1e-16_ohm_m2": 15.9, "resistivity_times_mean_free_path_along_worst_axis_1e-16_ohm_m2": 29.1}, "ground_state": {"method": "r²SCAN", "program": "dft", "energy_above_hull_meV_per_atom": 71, "magnetic_order": "antiferromagnetic"}, "notes_on_the_results": {"notes": ["The plasma frequency is 3.29 eV along c, 3.04 along a and 2.62 along b, with a root mean square of 3.00. On their own k-mesh, these sums have 0.40 states per eV and atom at the Fermi level.", "The resistivity times λ is 15.9 × 10⁻¹⁶ Ω m² along c, 21.1 along a and 29.1 along b, with a harmonic mean of 20.7."]}, "run_times": {"this_property": ["r²SCAN single point with band energies, 10 runs (12 atoms, 560 k-points, spin-polarised): from 35 s (bands at 90 k-points) to 1.7 min (bands at 480 k-points) on 16 vCPUs (AMD EPYC), summing to 12 min.", "BoltzTraP2, band interpolation and Boltzmann transport, 4 runs (12 atoms): from 6 s (18 bands, 90 irreducible k-points) to 13 s (18 bands, 1,440 irreducible k-points) on 4 vCPUs (Intel Xeon), summing to 32 s.", "Together these used 3.1 vCPU-hours."]}}